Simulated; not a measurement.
{"formula": "CdScF5", "space_group": "C2/c", "property": "electric field gradients and quadrupole couplings", "method": {"name": "r²SCAN", "program": "dft", "known_error": "In our tests on 74 crystals, 83 quadrupole couplings of various elements lay typically 10% from the measured ones, and within 25% four times in five, though small ones can be far off."}, "notes": ["The gradients are for atoms at rest. Vzz is the tensor's principal value of largest size. A coupling is the size of eQVzz/h, for the isotope's tabulated quadrupole moment Q (Stone, IAEA, INDC(NDS)-0833, 2021). A site's number counts its element's sites in the structure's order.", "The remaining notes are on the crystal's structure and ground state.", "The gap of a halide in r²SCAN is typically 25 to 35% too narrow, by our tests."], "structure": {"cell": {"a": 9.083, "b": 6.592, "c": 7.808, "beta": 115.33}, "sites": [["Cd", "4e", 0, 0.4611, 0.25], ["Sc", "4a", 0, 0, 0], ["F", "4e", 0, 0.0892, 0.25], ["F", "8f", 0.0206, 0.3009, 0.9701], ["F", "8f", 0.2393, 0.0365, 0.6269]], "relaxed_in": "r²SCAN", "starting_structure": "a calculated one from the Alexandria database"}, "values": {"sites": {"Cd": {"Vzz_1e21_V_per_m2": -9.98, "asymmetry": 0.27}, "Sc": {"Vzz_1e21_V_per_m2": 3.55, "asymmetry": 0.49, "Vzz_axis": "at 88° to its shortest bond (to F)", "isotope": "45Sc", "quadrupole_coupling_size_MHz": 18.9, "highest_NQR_line_MHz": 3.95}, "F1": {"Vzz_1e21_V_per_m2": -4.84, "asymmetry": 0.4}, "F2": {"Vzz_1e21_V_per_m2": -5.38, "asymmetry": 0.59}, "F3": {"Vzz_1e21_V_per_m2": 8.14, "asymmetry": 0.07}}}, "ground_state": {"method": "r²SCAN", "program": "dft", "energy_above_hull_meV_per_atom": 49, "magnetic_order": "none"}, "run_times": {"this_property": ["r²SCAN single point with electric field gradients (14 atoms, 192 k-points): 24 s on 4 vCPUs (Intel Xeon)."]}}